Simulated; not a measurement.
{"formula": "CoCl2", "space_group": "R-3m", "property": "an insulator's band gap by Slater's half-occupation idea, a semilocal stand-in for GW", "method": {"name": "the DFT-1/2 method, starting from the crystal as relaxed in r²SCAN+U+rVV10 (U = 2.3 eV on Co)", "program": "VASP 6.6.1; Quantum ESPRESSO 7.5 for the free atoms' tabulated potentials", "run_in": "PBEsol-1/2", "in_general": "Ferreira, Marques and Teles's method (2008) adds to PBEsol the change in an atom's potential on losing half an electron, cut off to give the widest gap. It is self-consistent, without spin–orbit coupling. Against Tran and Blaha's measured gaps (2017), ours average 0.3 eV too wide for 32 semiconductors (at worst 1.0), and too narrow for five wide-gap oxides (0.5), seven wide-gap halides (1.0), and copper(I) oxide and halides (0.9). Quantum ESPRESSO's atomic code gives that change in the potential, and VASP the levels. Our own scripts trim the change, add it to the PAW data, choose the shells and radii, and find the band edges.", "caveats": ["The method is poor for magnets. In our tests the gaps of Fe₂O₃, MnO and NiO lay 0.6, 1.6 and 3.3 eV under the measured ones, Cr₂O₃'s wasn't widened, and CoO's and EuO's stayed closed. Both spins have the same correction here, but Doumont, Tran and Blaha (2019) did little better on the first five with one that depends on the spin. It can also err the other way: ferromagnetic GdN got a least direct gap of 1.9 eV, for a measured optical gap of 0.9 (Trodahl et al., 2007).", "Its base functional and its rule for d shells were kept here partly because the alternatives overshot measured gaps further, and this crystal may have been among those compared."]}, "notes": ["The method is poor for magnets. In our tests the gaps of Fe₂O₃, MnO and NiO lay 0.6, 1.6 and 3.3 eV under the measured ones, Cr₂O₃'s wasn't widened, and CoO's and EuO's stayed closed. Both spins have the same correction here, but Doumont, Tran and Blaha (2019) did little better on the first five with one that depends on the spin. It can also err the other way: ferromagnetic GdN got a least direct gap of 1.9 eV, for a measured optical gap of 0.9 (Trodahl et al., 2007)."], "caution": "Some of these results are doubtful; see the notes after them.", "values": {"band_gap_in_PBEsol-1/2_in_eV": 0.35, "excess_of_the_least_direct_gap_over_the_band_gap_in_PBEsol-1/2_in_eV": 0.03}, "structure": {"cell": {"a": 3.555, "c": 17.177}, "sites": [["Co", "3a", 0, 0, 0], ["Cl", "6c", 0, 0, 0.2559]], "relaxed_in": "r²SCAN+U+rVV10 (U = 2.3 eV on Co)", "starting_structure": "a measured one from the Crystallography Open Database"}, "notes_on_the_results": {"notes": ["Band gap in PBEsol-1/2, by VASP, on the structure and in the magnetic order that r²SCAN+U+rVV10 gave: 0.35 eV, indirect. The least direct gap is 0.38 eV. That is in the zone of the magnetic cell, which is twice as large as the crystal's primitive cell and folds its bands. It began from free atoms with the ground state's moments, so a shell that has a choice of orbitals may have filled others than the ground state's.", "In plain PBEsol, the valence top's projection on the atoms' orbitals is 94% Co d. Cl 3p held at least a quarter of the top at a later stage, once another shell had been corrected. Half an electron was taken from each of Co 3d and Cl 3p.", "The radii were scanned on a coarser k-mesh, where plain PBEsol gives a gap of 0.13 eV. Each shell was scanned with the other kept shells corrected. With Co 3d's potential cut off at 0.59, 0.69 and 0.81 Å, the gap is 0.34, 0.35 and 0.34 eV, against 0.30 without it, so 0.69 Å was taken. With Cl 3p's potential cut off at 1.44, 1.68 and 1.97 Å, the gap is 0.33, 0.35 and 0.33 eV, against 0.14 without it, so 1.68 Å was taken.", "With the correction, the projection is 96% Co d at the valence top, and 99% Co d at the conduction bottom. Both edges have much Co d in them. The correction lowers all of a shell's orbitals alike, so the method is unreliable for such a gap.", "Band gap in r²SCAN+U+rVV10 itself, by our DFT code in the ground state: 3.16 eV, indirect.", "Moments within atomic spheres in PBEsol-1/2: Co 2.61 μB (r²SCAN+U+rVV10 has 2.67)."], "on_the_method": {"caveats": ["The least direct gap is 0.38 eV. That is in the zone of the magnetic cell, which is twice as large as the crystal's primitive cell and folds its bands. It began from free atoms with the ground state's moments, so a shell that has a choice of orbitals may have filled others than the ground state's.", "With the correction, the projection is 96% Co d at the valence top, and 99% Co d at the conduction bottom. Both edges have much Co d in them. The correction lowers all of a shell's orbitals alike, so the method is unreliable for such a gap."]}}, "run_times": {"this_calculation": ["VASP, PBEsol-1/2 ground state and band-edge search, with the coarser runs that choose the correction (6 atoms, 100 k-points, spin-polarised): 5.3 min on 16 vCPUs (Intel Xeon)."]}}